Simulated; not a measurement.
{"series": "A free film of a compound in the phase polar orthorhombic (Pca2₁) with (011) faces, 8 layers of cations thick, at its crystal's own lattice, with 1 × (NH2⁻ added on the polarisation's positive face and H⁺ added on its negative one) in the cell", "what_changes": "the compound", "about": "These values are gathered from the members' own records, and the series may have further members that aren't given here. A pair of members is compared in the methods that have both. The methods disagree on it if two put it in opposite orders, each by more than any stated margin, and it's otherwise too close to tell if one is within that margin. Signs are counted likewise. A percentage is null where the mean size is within the margin. Agreement between methods doesn't show that they're right.", "quantities": [{"quantity": "the mean surface energy of its two faces, against free NH3 at 0 K, in J/m²", "methods_and_checks": ["Single points, in VASP unless another code is named, on r²SCAN+rVV10 structures that the learned potential PET-MAD searched, at 0 K with static nuclei. One-shot HSE06 is HSE06's energy and levels on r²SCAN+rVV10's orbitals, without self-consistency. It hasn't been checked against measurements. A search with twice the effort, from another seed, found a lower form, by over 0.02 J/m², in 3 of 34 films with an ending or moved ions that keep their phase. The largest gain was 0.09 J/m², or 8% of their mean surface energy. The records give the forms so found, but a film with no such start may have missed as much."], "members": [{"member": "HfO2", "note": "The bare film that its change counts from is only metastable, 0.36 J/m² over one that has left the phase, in r²SCAN+rVV10.", "r²SCAN+rVV10": 1.61, "r²SCAN": 1.384, "PBEsol": 1.28, "LDA": 1.44, "one-shot HSE06": 1.268, "HSE06": 1.263}, {"member": "ZrO2", "note": "The bare film that its change counts from is only metastable, 0.37 J/m² over one that has left the phase, in r²SCAN+rVV10.", "r²SCAN+rVV10": 1.482, "r²SCAN": 1.275, "PBEsol": 1.19, "LDA": 1.351, "one-shot HSE06": 1.192, "HSE06": 1.19}, {"member": "Hf0.5Zr0.5O2", "note": "The bare film that its change counts from is only metastable, 0.35 J/m² over one that has left the phase, in r²SCAN+rVV10.", "r²SCAN+rVV10": 1.53, "r²SCAN": 1.314, "PBEsol": 1.221, "LDA": 1.38, "one-shot HSE06": 1.216, "HSE06": 1.213}], "agreement": {"margin": 0.02, "all methods": {"on_each_member's_sign": {"agree": 3, "disagree": 0}, "on_each_pair's_order": {"agree": 3, "disagree": 0}}, "r²SCAN against r²SCAN+rVV10": {"on_each_member's_sign": {"agree": 3, "disagree": 0}, "on_each_pair's_order": {"agree": 3, "disagree": 0}, "mean_difference": -0.216, "mean_absolute_difference_as_percent_of_the_mean_size": 14.0, "mean_absolute_difference_in_changes_between_members_as_percent_of_their_mean_size": 14.8}, "PBEsol against r²SCAN+rVV10": {"on_each_member's_sign": {"agree": 3, "disagree": 0}, "on_each_pair's_order": {"agree": 3, "disagree": 0}, "mean_difference": -0.31, "mean_absolute_difference_as_percent_of_the_mean_size": 20.1, "mean_absolute_difference_in_changes_between_members_as_percent_of_their_mean_size": 29.7}, "LDA against r²SCAN+rVV10": {"on_each_member's_sign": {"agree": 3, "disagree": 0}, "on_each_pair's_order": {"agree": 3, "disagree": 0}, "mean_difference": -0.15, "mean_absolute_difference_as_percent_of_the_mean_size": 9.8, "mean_absolute_difference_in_changes_between_members_as_percent_of_their_mean_size": 30.5}, "one-shot HSE06 against r²SCAN+rVV10": {"on_each_member's_sign": {"agree": 3, "disagree": 0}, "on_each_pair's_order": {"agree": 3, "disagree": 0}, "mean_difference": -0.315, "mean_absolute_difference_as_percent_of_the_mean_size": 20.5, "mean_absolute_difference_in_changes_between_members_as_percent_of_their_mean_size": 40.6}, "HSE06 against r²SCAN+rVV10": {"on_each_member's_sign": {"agree": 3, "disagree": 0}, "on_each_pair's_order": {"agree": 3, "disagree": 0}, "mean_difference": -0.319, "mean_absolute_difference_as_percent_of_the_mean_size": 20.7, "mean_absolute_difference_in_changes_between_members_as_percent_of_their_mean_size": 43.0}}}, {"quantity": "the film's energy over the compound's usual crystal, against free NH3 at 0 K, in meV per cation", "methods_and_checks": ["Single points, in VASP unless another code is named, on r²SCAN+rVV10 structures that the learned potential PET-MAD searched, at 0 K with static nuclei. One-shot HSE06 is HSE06's energy and levels on r²SCAN+rVV10's orbitals, without self-consistency. It hasn't been checked against measurements. A search with twice the effort, from another seed, found a lower form, by over 0.02 J/m², in 3 of 34 films with an ending or moved ions that keep their phase. The largest gain was 0.09 J/m², or 8% of their mean surface energy. The records give the forms so found, but a film with no such start may have missed as much."], "members": [{"member": "HfO2", "note": "The bare film that its change counts from is only metastable, 0.36 J/m² over one that has left the phase, in r²SCAN+rVV10.", "r²SCAN+rVV10": 511.3, "r²SCAN": 462.7, "PBEsol": 431.0, "LDA": 465.9, "one-shot HSE06": 439.4, "HSE06": 438.4}, {"member": "ZrO2", "note": "The bare film that its change counts from is only metastable, 0.37 J/m² over one that has left the phase, in r²SCAN+rVV10.", "r²SCAN+rVV10": 472.1, "r²SCAN": 426.3, "PBEsol": 403.7, "LDA": 438.8, "one-shot HSE06": 414.2, "HSE06": 413.9}, {"member": "Hf0.5Zr0.5O2", "note": "The bare film that its change counts from is only metastable, 0.35 J/m² over one that has left the phase, in r²SCAN+rVV10.", "r²SCAN+rVV10": 486.2, "r²SCAN": 439.0, "PBEsol": 412.2, "LDA": 446.8, "one-shot HSE06": 421.7, "HSE06": 421.2}], "agreement": {"margin": 3.0, "all methods": {"on_each_member's_sign": {"agree": 3, "disagree": 0}, "on_each_pair's_order": {"agree": 3, "disagree": 0}}, "r²SCAN against r²SCAN+rVV10": {"on_each_member's_sign": {"agree": 3, "disagree": 0}, "on_each_pair's_order": {"agree": 3, "disagree": 0}, "mean_difference": -47.2, "mean_absolute_difference_as_percent_of_the_mean_size": 9.6, "mean_absolute_difference_in_changes_between_members_as_percent_of_their_mean_size": 7.1}, "PBEsol against r²SCAN+rVV10": {"on_each_member's_sign": {"agree": 3, "disagree": 0}, "on_each_pair's_order": {"agree": 3, "disagree": 0}, "mean_difference": -74.2, "mean_absolute_difference_as_percent_of_the_mean_size": 15.2, "mean_absolute_difference_in_changes_between_members_as_percent_of_their_mean_size": 30.4}, "LDA against r²SCAN+rVV10": {"on_each_member's_sign": {"agree": 3, "disagree": 0}, "on_each_pair's_order": {"agree": 3, "disagree": 0}, "mean_difference": -39.4, "mean_absolute_difference_as_percent_of_the_mean_size": 8.0, "mean_absolute_difference_in_changes_between_members_as_percent_of_their_mean_size": 30.9}, "one-shot HSE06 against r²SCAN+rVV10": {"on_each_member's_sign": {"agree": 3, "disagree": 0}, "on_each_pair's_order": {"agree": 3, "disagree": 0}, "mean_difference": -64.8, "mean_absolute_difference_as_percent_of_the_mean_size": 13.2, "mean_absolute_difference_in_changes_between_members_as_percent_of_their_mean_size": 35.7}, "HSE06 against r²SCAN+rVV10": {"on_each_member's_sign": {"agree": 3, "disagree": 0}, "on_each_pair's_order": {"agree": 3, "disagree": 0}, "mean_difference": -65.4, "mean_absolute_difference_as_percent_of_the_mean_size": 13.3, "mean_absolute_difference_in_changes_between_members_as_percent_of_their_mean_size": 37.5}}}, {"quantity": "the film's gap, in eV", "methods_and_checks": ["Single points, in VASP unless another code is named, on r²SCAN+rVV10 structures that the learned potential PET-MAD searched, at 0 K with static nuclei. One-shot HSE06 is HSE06's energy and levels on r²SCAN+rVV10's orbitals, without self-consistency. The crystals' ionisation energies in HSE06, one-shot or self-consistent, against 9 from photoemission on oxides and GaN: 7% off on average (our mark is 10%), and 3 are too large in size; the changes between them are 71% off (mark 50%), and 24 of 27 go the right way. This missed our marks. A search with twice the effort, from another seed, found a lower form, by over 0.02 J/m², in 3 of 34 films with an ending or moved ions that keep their phase. The largest gain was 0.09 J/m², or 8% of their mean surface energy. The records give the forms so found, but a film with no such start may have missed as much. With hydrogen on the faces, the levels depend on which of several nearly tied arrangements is lowest. In 33 of our first 94 watered films with several forms, those within 0.1 eV of each other differed by over 0.5 eV in the vacuum's step, and by up to 1.9 eV, or 30% of an ionisation energy. One-shot gaps are wider than self-consistent ones by 10% in TiO2, 32% in CeO2, and within 5% of them in our other compounds that had both."], "members": [{"member": "HfO2", "note": "The bare film that its change counts from is only metastable, 0.36 J/m² over one that has left the phase, in r²SCAN+rVV10.", "r²SCAN+rVV10": 3.3, "one-shot HSE06": 4.3, "HSE06": 4.07}, {"member": "ZrO2", "note": "The bare film that its change counts from is only metastable, 0.37 J/m² over one that has left the phase, in r²SCAN+rVV10.", "r²SCAN+rVV10": 3.02, "one-shot HSE06": 4.12, "HSE06": 3.91}, {"member": "Hf0.5Zr0.5O2", "note": "The bare film that its change counts from is only metastable, 0.35 J/m² over one that has left the phase, in r²SCAN+rVV10.", "r²SCAN+rVV10": 3.07, "one-shot HSE06": 4.17, "HSE06": 3.95}], "agreement": {"margin": 0.05, "all methods": {"on_each_member's_sign": {"agree": 3, "disagree": 0}, "on_each_pair's_order": {"agree": 2, "disagree": 0, "too_close_to_tell": 1}}, "one-shot HSE06 against r²SCAN+rVV10": {"on_each_member's_sign": {"agree": 3, "disagree": 0}, "on_each_pair's_order": {"agree": 2, "disagree": 0, "too_close_to_tell": 1}, "mean_difference": 1.07, "mean_absolute_difference_as_percent_of_the_mean_size": 34.1, "mean_absolute_difference_in_changes_between_members_as_percent_of_their_mean_size": 35.7}, "HSE06 against r²SCAN+rVV10": {"on_each_member's_sign": {"agree": 3, "disagree": 0}, "on_each_pair's_order": {"agree": 2, "disagree": 0, "too_close_to_tell": 1}, "mean_difference": 0.847, "mean_absolute_difference_as_percent_of_the_mean_size": 27.1, "mean_absolute_difference_in_changes_between_members_as_percent_of_their_mean_size": 42.9}}}, {"quantity": "the crystal's ionisation energy through the film's faces, as their mean, in eV", "methods_and_checks": ["Single points, in VASP unless another code is named, on r²SCAN+rVV10 structures that the learned potential PET-MAD searched, at 0 K with static nuclei. One-shot HSE06 is HSE06's energy and levels on r²SCAN+rVV10's orbitals, without self-consistency. The crystals' ionisation energies in HSE06, one-shot or self-consistent, against 9 from photoemission on oxides and GaN: 7% off on average (our mark is 10%), and 3 are too large in size; the changes between them are 71% off (mark 50%), and 24 of 27 go the right way. This missed our marks. A search with twice the effort, from another seed, found a lower form, by over 0.02 J/m², in 3 of 34 films with an ending or moved ions that keep their phase. The largest gain was 0.09 J/m², or 8% of their mean surface energy. The records give the forms so found, but a film with no such start may have missed as much. With hydrogen on the faces, the levels depend on which of several nearly tied arrangements is lowest. In 33 of our first 94 watered films with several forms, those within 0.1 eV of each other differed by over 0.5 eV in the vacuum's step, and by up to 1.9 eV, or 30% of an ionisation energy. One-shot gaps are wider than self-consistent ones by 10% in TiO2, 32% in CeO2, and within 5% of them in our other compounds that had both."], "members": [{"member": "HfO2", "note": "The bare film that its change counts from is only metastable, 0.36 J/m² over one that has left the phase, in r²SCAN+rVV10.", "r²SCAN+rVV10": 6.67, "one-shot HSE06": 7.43, "HSE06": 7.41}, {"member": "ZrO2", "note": "The bare film that its change counts from is only metastable, 0.37 J/m² over one that has left the phase, in r²SCAN+rVV10.", "r²SCAN+rVV10": 6.54, "one-shot HSE06": 7.29, "HSE06": 7.28}, {"member": "Hf0.5Zr0.5O2", "note": "The bare film that its change counts from is only metastable, 0.35 J/m² over one that has left the phase, in r²SCAN+rVV10.", "r²SCAN+rVV10": 6.62, "one-shot HSE06": 7.37, "HSE06": 7.35}], "agreement": {"margin": 0.05, "all methods": {"on_each_member's_sign": {"agree": 3, "disagree": 0}, "on_each_pair's_order": {"agree": 2, "disagree": 0, "too_close_to_tell": 1}}, "one-shot HSE06 against r²SCAN+rVV10": {"on_each_member's_sign": {"agree": 3, "disagree": 0}, "on_each_pair's_order": {"agree": 2, "disagree": 0, "too_close_to_tell": 1}, "mean_difference": 0.753, "mean_absolute_difference_as_percent_of_the_mean_size": 11.4, "mean_absolute_difference_in_changes_between_members_as_percent_of_their_mean_size": 7.7}, "HSE06 against r²SCAN+rVV10": {"on_each_member's_sign": {"agree": 3, "disagree": 0}, "on_each_pair's_order": {"agree": 2, "disagree": 0, "too_close_to_tell": 1}, "mean_difference": 0.737, "mean_absolute_difference_as_percent_of_the_mean_size": 11.1, "mean_absolute_difference_in_changes_between_members_as_percent_of_their_mean_size": 7.7}}}, {"quantity": "the energy of the change from the bare film, against free NH3 at 0 K, in eV for each pair of charges", "methods_and_checks": ["Single points, in VASP unless another code is named, on r²SCAN+rVV10 structures that the learned potential PET-MAD searched, at 0 K with static nuclei. One-shot HSE06 is HSE06's energy and levels on r²SCAN+rVV10's orbitals, without self-consistency. It hasn't been checked against measurements. A search with twice the effort, from another seed, found a lower form, by over 0.02 J/m², in 3 of 34 films with an ending or moved ions that keep their phase. The largest gain was 0.09 J/m², or 8% of their mean surface energy. The records give the forms so found, but a film with no such start may have missed as much."], "members": [{"member": "HfO2", "note": "The bare film that its change counts from is only metastable, 0.36 J/m² over one that has left the phase, in r²SCAN+rVV10.", "r²SCAN+rVV10": -2.531, "r²SCAN": -2.336, "PBEsol": -2.191, "LDA": -2.501, "one-shot HSE06": -2.143, "HSE06": -2.133}, {"member": "ZrO2", "note": "The bare film that its change counts from is only metastable, 0.37 J/m² over one that has left the phase, in r²SCAN+rVV10.", "r²SCAN+rVV10": -2.152, "r²SCAN": -1.961, "PBEsol": -1.808, "LDA": -2.131, "one-shot HSE06": -1.773, "HSE06": -1.773}, {"member": "Hf0.5Zr0.5O2", "note": "The bare film that its change counts from is only metastable, 0.35 J/m² over one that has left the phase, in r²SCAN+rVV10.", "r²SCAN+rVV10": -2.36, "r²SCAN": -2.166, "PBEsol": -2.019, "LDA": -2.331, "one-shot HSE06": -1.963, "HSE06": -1.957}], "agreement": {"margin": 0.03, "all methods": {"on_each_member's_sign": {"agree": 3, "disagree": 0}, "on_each_pair's_order": {"agree": 3, "disagree": 0}}, "r²SCAN against r²SCAN+rVV10": {"on_each_member's_sign": {"agree": 3, "disagree": 0}, "on_each_pair's_order": {"agree": 3, "disagree": 0}, "mean_difference": 0.193, "mean_absolute_difference_as_percent_of_the_mean_size": 8.2, "mean_absolute_difference_in_changes_between_members_as_percent_of_their_mean_size": 1.1}, "PBEsol against r²SCAN+rVV10": {"on_each_member's_sign": {"agree": 3, "disagree": 0}, "on_each_pair's_order": {"agree": 3, "disagree": 0}, "mean_difference": 0.342, "mean_absolute_difference_as_percent_of_the_mean_size": 14.6, "mean_absolute_difference_in_changes_between_members_as_percent_of_their_mean_size": 1.1}, "LDA against r²SCAN+rVV10": {"on_each_member's_sign": {"agree": 3, "disagree": 0}, "on_each_pair's_order": {"agree": 3, "disagree": 0}, "mean_difference": 0.0267, "mean_absolute_difference_as_percent_of_the_mean_size": 1.1, "mean_absolute_difference_in_changes_between_members_as_percent_of_their_mean_size": 2.4}, "one-shot HSE06 against r²SCAN+rVV10": {"on_each_member's_sign": {"agree": 3, "disagree": 0}, "on_each_pair's_order": {"agree": 3, "disagree": 0}, "mean_difference": 0.388, "mean_absolute_difference_as_percent_of_the_mean_size": 16.5, "mean_absolute_difference_in_changes_between_members_as_percent_of_their_mean_size": 4.7}, "HSE06 against r²SCAN+rVV10": {"on_each_member's_sign": {"agree": 3, "disagree": 0}, "on_each_pair's_order": {"agree": 3, "disagree": 0}, "mean_difference": 0.393, "mean_absolute_difference_as_percent_of_the_mean_size": 16.8, "mean_absolute_difference_in_changes_between_members_as_percent_of_their_mean_size": 6.3}}}, {"quantity": "the mean surface stress, in N/m", "methods_and_checks": ["Single points, in VASP unless another code is named, on r²SCAN+rVV10 structures that the learned potential PET-MAD searched, at 0 K with static nuclei. One-shot HSE06 is HSE06's energy and levels on r²SCAN+rVV10's orbitals, without self-consistency. It hasn't been checked against measurements. A search with twice the effort, from another seed, found a lower form, by over 0.02 J/m², in 3 of 34 films with an ending or moved ions that keep their phase. The largest gain was 0.09 J/m², or 8% of their mean surface energy. The records give the forms so found, but a film with no such start may have missed as much."], "members": [{"member": "HfO2", "note": "The bare film that its change counts from is only metastable, 0.36 J/m² over one that has left the phase, in r²SCAN+rVV10.", "r²SCAN+rVV10": 1.93}, {"member": "ZrO2", "note": "The bare film that its change counts from is only metastable, 0.37 J/m² over one that has left the phase, in r²SCAN+rVV10.", "r²SCAN+rVV10": 1.81}, {"member": "Hf0.5Zr0.5O2", "note": "The bare film that its change counts from is only metastable, 0.35 J/m² over one that has left the phase, in r²SCAN+rVV10.", "r²SCAN+rVV10": 1.81}]}, {"quantity": "the vacuum's level beside the polarisation's negative face, over that beside its positive one, in eV", "methods_and_checks": ["Single points, in VASP unless another code is named, on r²SCAN+rVV10 structures that the learned potential PET-MAD searched, at 0 K with static nuclei. One-shot HSE06 is HSE06's energy and levels on r²SCAN+rVV10's orbitals, without self-consistency. It hasn't been checked against measurements. A search with twice the effort, from another seed, found a lower form, by over 0.02 J/m², in 3 of 34 films with an ending or moved ions that keep their phase. The largest gain was 0.09 J/m², or 8% of their mean surface energy. The records give the forms so found, but a film with no such start may have missed as much. With hydrogen on the faces, the levels depend on which of several nearly tied arrangements is lowest. In 33 of our first 94 watered films with several forms, those within 0.1 eV of each other differed by over 0.5 eV in the vacuum's step, and by up to 1.9 eV, or 30% of an ionisation energy."], "members": [{"member": "HfO2", "note": "The bare film that its change counts from is only metastable, 0.36 J/m² over one that has left the phase, in r²SCAN+rVV10.", "r²SCAN+rVV10": -0.96, "r²SCAN": -0.98, "PBEsol": -0.83, "LDA": -0.75}, {"member": "ZrO2", "note": "The bare film that its change counts from is only metastable, 0.37 J/m² over one that has left the phase, in r²SCAN+rVV10.", "r²SCAN+rVV10": -0.84, "r²SCAN": -0.85, "PBEsol": -0.71, "LDA": -0.65}, {"member": "Hf0.5Zr0.5O2", "note": "The bare film that its change counts from is only metastable, 0.35 J/m² over one that has left the phase, in r²SCAN+rVV10.", "r²SCAN+rVV10": -0.93, "r²SCAN": -0.94, "PBEsol": -0.79, "LDA": -0.73}], "agreement": {"margin": 0.05, "all methods": {"on_each_member's_sign": {"agree": 3, "disagree": 0}, "on_each_pair's_order": {"agree": 2, "disagree": 0, "too_close_to_tell": 1}}, "r²SCAN against r²SCAN+rVV10": {"on_each_member's_sign": {"agree": 3, "disagree": 0}, "on_each_pair's_order": {"agree": 2, "disagree": 0, "too_close_to_tell": 1}, "mean_difference": -0.0133, "mean_absolute_difference_as_percent_of_the_mean_size": 1.5, "mean_absolute_difference_in_changes_between_members_as_percent_of_their_mean_size": 8.3}, "PBEsol against r²SCAN+rVV10": {"on_each_member's_sign": {"agree": 3, "disagree": 0}, "on_each_pair's_order": {"agree": 2, "disagree": 0, "too_close_to_tell": 1}, "mean_difference": 0.133, "mean_absolute_difference_as_percent_of_the_mean_size": 14.7, "mean_absolute_difference_in_changes_between_members_as_percent_of_their_mean_size": 8.3}, "LDA against r²SCAN+rVV10": {"on_each_member's_sign": {"agree": 3, "disagree": 0}, "on_each_pair's_order": {"agree": 2, "disagree": 0, "too_close_to_tell": 1}, "mean_difference": 0.2, "mean_absolute_difference_as_percent_of_the_mean_size": 22.0, "mean_absolute_difference_in_changes_between_members_as_percent_of_their_mean_size": 16.7}}}, {"quantity": "the polar shift in the film's middle, as a percentage of the crystal's", "methods_and_checks": ["Single points, in VASP unless another code is named, on r²SCAN+rVV10 structures that the learned potential PET-MAD searched, at 0 K with static nuclei. One-shot HSE06 is HSE06's energy and levels on r²SCAN+rVV10's orbitals, without self-consistency. It hasn't been checked against measurements. A search with twice the effort, from another seed, found a lower form, by over 0.02 J/m², in 3 of 34 films with an ending or moved ions that keep their phase. The largest gain was 0.09 J/m², or 8% of their mean surface energy. The records give the forms so found, but a film with no such start may have missed as much. With hydrogen on the faces, the levels depend on which of several nearly tied arrangements is lowest. In 33 of our first 94 watered films with several forms, those within 0.1 eV of each other differed by over 0.5 eV in the vacuum's step, and by up to 1.9 eV, or 30% of an ionisation energy."], "members": [{"member": "HfO2", "note": "The bare film that its change counts from is only metastable, 0.36 J/m² over one that has left the phase, in r²SCAN+rVV10.", "r²SCAN+rVV10": 106.0}, {"member": "ZrO2", "note": "The bare film that its change counts from is only metastable, 0.37 J/m² over one that has left the phase, in r²SCAN+rVV10.", "r²SCAN+rVV10": 106.0}, {"member": "Hf0.5Zr0.5O2", "note": "The bare film that its change counts from is only metastable, 0.35 J/m² over one that has left the phase, in r²SCAN+rVV10.", "r²SCAN+rVV10": 105.0}]}]}